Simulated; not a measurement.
{"formula": "Zn2MnTeO6", "space_group": "C2/c", "property": "altermagnetism and spin splitting", "method": {"name": "r²SCAN+U (U = 1.7 eV on Mn)", "program": "dft", "known_error": "Its classing of a given order agreed with a second analysis for all 137 antiferromagnets in our tests, so it is as sure as the calculated order and structure."}, "notes": ["The values leave out spin–orbit coupling.", "The remaining notes are on the crystal's structure and ground state.", "In our tests on oxides of divalent Mn or Ni, the gap in r²SCAN with a U was mostly too narrow, by up to 1.8 eV.", "r²SCAN+U can choose the wrong magnetic order, or give one to a crystal that really has none."], "structure": {"cell": {"a": 9.602, "b": 9.184, "c": 5.418, "beta": 97.12}, "sites": [["Zn", "8f", 0.1822, 0.097, 0.2984], ["Mn", "4e", 0, 0.4146, 0.25], ["Te", "4e", 0, 0.768, 0.25], ["O", "8f", 0.1032, 0.2461, 0.0734], ["O", "8f", 0.1126, 0.3931, 0.6337], ["O", "8f", 0.1264, 0.0906, 0.6381]], "relaxed_in": "r²SCAN+U (U = 1.7 eV on Mn)", "starting_structure": "a calculated one from the Alexandria database"}, "values": {"is_altermagnet": false, "largest_spin_moment_within_a_sphere_μB": 4.2}, "ground_state": {"method": "r²SCAN+U", "program": "dft", "energy_above_hull_meV_per_atom": 13, "magnetic_order": "antiferromagnetic"}, "notes_on_the_results": {"notes": ["In the calculated order, spins are opposed in all of the Mn–Mn pairs at 3.13 Å. The real crystal's pattern can be another.", "It isn't an altermagnet, since an inversion takes one spin's atoms to the other's, which makes the two spins' bands the same at every k-point. None of the orders that were searched is one."]}}